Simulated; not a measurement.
{"formula": "BeSe", "space_group": "P6_3mc", "property": "point defect", "of": {"defect": "Mg on Be's site"}, "method": {"name": "r²SCAN supercell at one k-point, searched from several starting structures in PBEsol, corrected for its size, and set against HSE06's band edges", "program": "VASP 6.6.1, with our DFT code for the band edges and the permittivity, and pydefect 0.10.1 for the correction"}, "notes": ["Charges from +2 to −2 were calculated, in a supercell of 56 atoms whose images lie 9.6 Å apart. There, at one mean-value k-point, away from Γ, VASP relaxed 15 defect structures with PBEsol, and then, with r²SCAN, the best at each charge that the defect held. A relaxation stops, often at its first step in the second functional, once it is predicted to gain under 4 meV more in the first or 8 meV in the second, and that gain is counted. One that runs out of steps may have up to 50 meV left. The size correction (after Kumagai and Oba) uses a static permittivity of 7.3 to 7.7 by axis.", "An electron that might trap itself beside it wasn't sought. Only the nearest neighbours are listed, so longer bonds may be left out. HSE06 often makes so wide a gap too narrow, by a few tenths of an eV or, in the widest, by over 2 eV, so levels may lie further from one edge or both than is given, and one just inside the true gap may be missed. The edges' error also passes into the formation energies of charged states, and of those with a shallow or localised carrier.", "The remaining notes are on the crystal's structure and ground state.", "The gap in r²SCAN is typically 20 to 30% too narrow, by our tests."], "values": {"host_band_gap_eV": 4.12, "stable_charges": [0], "transition_levels": [], "formation_energy_with_fermi_level_at_valence_band_top_eV": {"0": 0.67}, "formation_energy_with_fermi_level_in_mid_gap_eV": 0.67, "growth_for_these_energies": {"favours_the_defect": "most", "chemical_potentials_from_elements_at_0_K_eV": {"Mg": -1.08, "Be": 0.0}, "in_equilibrium_with": ["solid MgSe from the Materials Project"]}}, "structure": {"cell": {"a": 3.64, "c": 6.004}, "sites": [["Be", "2b", "1/3", "2/3", 0], ["Se", "2b", "1/3", "2/3", 0.3738]], "relaxed_in": "r²SCAN", "starting_structure": "a calculated one from the Alexandria database"}, "ground_state": {"method": "r²SCAN", "program": "our DFT code", "energy_above_hull_meV_per_atom": 7, "magnetic_order": "none"}, "notes_on_the_results": {"notes": ["Aligned by the mean electrostatic potential, HSE06's valence-band top lies 0.32 eV below r²SCAN's, and its conduction-band bottom 0.09 eV above r²SCAN's, whose gap is 3.71 eV with the supercell's settings. Unless it is said below, a deep level stays put while those edges move, so its depth changes by that edge's shift.", "The defect is neutral at every Fermi level, with no level in the gap.", "At a charge of 0, it has 4 Se at 2.45 Å, where Be had 4 Se at 2.24 Å.", "The remaining notes are on the crystal's structure and ground state.", "The crystal lies 7 meV per atom above another structure of this formula, one from the Materials Project in space group F-43m."], "on_the_method": {"known_error": "This sort of defect wasn't checked systematically, but donors' levels deeper than 0.1 eV were 0.4 eV from measured ones on average, and anion vacancies' 0.6 eV; formation energies were 0.5 eV off for Schottky and Frenkel pairs, nearly all in halides, and a like calculation of neutral oxygen vacancies was 0.8 eV off."}}, "run_times": {"this_property": ["Our DFT code, r²SCAN single point (4 atoms, 196 k-points): 4 s on 4 vCPUs (Intel Xeon).", "Our DFT code, HSE06 single point with band energies (4 atoms, 75 k-points, bands at 4 k-points): 7 s on 16 vCPUs (AMD EPYC).", "Our DFT code, r²SCAN single point with band energies (4 atoms, 320 k-points, bands at 4 k-points): 4 s on 4 vCPUs (Intel Xeon).", "Our DFT code, r²SCAN DFPT Γ-point phonons, permittivity and Born charges with their ground state (4 atoms, 196 k-points, further k-points of its own for the field's response): 19 s on 4 vCPUs (AMD EPYC).", "pydefect, finite-size charge corrections, 12 runs: 2 to 3 s each on 4 vCPUs (Intel Xeon), summing to 26 s.", "Its runs, timed or not, include those on the perfect crystal, and any on an element, but not those behind its hull of competing phases."]}}